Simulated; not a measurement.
{"formula": "Zr3Ge", "space_group": "P4_2/n", "property": "relaxed structure and formation energy", "method": {"name": "r²SCAN", "program": "dft", "known_error": "On alloys and other crystals with few anions or none in our tests, it missed measured formation enthalpies by 0.05 eV per atom and volumes by 1.5% on average. Its competing phases and elements may have used one too. Put on one zero, their energies agreed within 0.13 meV per atom in nine of ten, but about one magnetic run in fifty ended in another state."}, "notes": ["A learned potential took the relaxation's first steps, and DFT finished it. No distortion of lower symmetry was looked for, except any that an order of spins or orbitals brings, so the crystal may be unstable against one.", "The hull is built from a list of measured and predicted phases of these elements, in the same method. Most of those were relaxed by a learned potential and then loosely by DFT, which in a few left the potential's cell as it was.", "In our tests the cohesive energies of 22 transition metals missed by 0.4 eV per atom on average, and a compound carries its elements' errors in proportion.", "The states at the Fermi level are averaged over about 0.1 eV.", "A label such as Zr1 counts that element's sites, in the structure's order.", "The formation energy is relative to ω-Zr (lower in r²SCAN than its usual form) and diamond Ge."], "values": {"formation_energy_eV_per_atom": -0.597, "energy_above_hull_meV_per_atom": 8, "cohesive_energy_eV_per_atom": 5.83, "band_gap_eV": 0.0, "states_at_fermi_level_per_eV_per_atom": 0.99, "unenhanced_sommerfeld_coefficient_mJ_per_K2_per_mol_of_atoms": 2.34, "density_g_per_cm3": 6.81, "volume_Å3_per_atom": 21.11, "magnetic_order": "none", "dimensions_of_bonding": 3, "is_polar": false, "nearest_neighbours_Å": {"Zr–Ge": 2.78}, "neighbours": {"Zr1": "3 Ge (1 at 2.78, 1 at 2.88 and 1 at 2.93 Å) and 10 Zr at 3.07 to 3.52 Å", "Zr2": "4 Ge at 2.79 to 2.88 Å and 10 Zr at 3.16 to 3.78 Å", "Zr3": "2 Ge at 2.82 and 2.87 Å and 12 Zr at 2.99 to 3.52 Å", "Ge": "9 Zr at 2.78 to 2.93 Å"}, "lowest_mixture_of_other_formulas": [{"formula": "Zr2Ge", "space_group": "I4/mcm", "share_of_atoms": 0.75, "formation_energy_eV_per_atom": -0.806, "structure_is_by_analogy": true}, {"formula": "Zr", "share_of_atoms": 0.25}], "energy_above_that_mixture_meV_per_atom": 8}, "measured": ["Measured: band gap 0 eV (tP32 (Ti3P), a metal, no gap)."], "structure": {"origin_choice": 2, "cell": {"a": 11.108, "c": 5.475}, "sites": [["Zr", "8g", 0.0342, 0.5701, 0.2425], ["Zr", "8g", 0.1106, 0.2229, 0.0287], ["Zr", "8g", 0.1434, 0.6682, 0.7174], ["Ge", "8g", 0.0454, 0.2083, 0.5371]], "relaxed_in": "r²SCAN", "before_relaxation": {"source": "a calculated one from the Materials Project", "space_group": "P4_2/n", "origin_choice": 2, "cell": {"a": 11.108, "c": 5.472}, "sites": [["Zr", "8g", 0.0341, 0.5697, 0.243], ["Zr", "8g", 0.1103, 0.2234, 0.0286], ["Zr", "8g", 0.1437, 0.6681, 0.7165], ["Ge", "8g", 0.0453, 0.2086, 0.5368]]}}, "notes_on_the_results": {"notes": ["Another structure of this formula, one built by analogy with a form of Ti₃Ge, in space group I-4, lies 17 meV per atom above the crystal.", "The relaxed crystal is itself among the listed phases, one from the Materials Project, and the Materials Project or the COD lists a sample in its space group.", "No lower state came from starting with parallel or opposed spins."]}, "run_times": {"relaxation_and_ground_state": ["The learned potential PET-MAD, first guess at the structure, which DFT may not use (32 atoms): 13 s on 4 vCPUs (Intel Xeon).", "r²SCAN single point, 13 runs (32 atoms): from 66 s to 11 min (both of those: 72 k-points, spin-polarised, light settings) on 4 vCPUs, summing to 49 min.", "r²SCAN single point, 9 runs: from 12 s (32 atoms, 64 k-points, light settings) to 90 s (32 atoms, 72 k-points, spin-polarised, light settings) on 16 vCPUs, summing to 6.8 min.", "r²SCAN single point, 5 runs (32 atoms, 72 k-points, spin-polarised, light settings): 3 to 7 s each on one H100 GPU, summing to 23 s.", "r²SCAN relaxation (32 atoms, 72 k-points, 6 steps): 34 s on 16 vCPUs (AMD EPYC).", "r²SCAN single point with band energies (32 atoms, 72 k-points, bands at 71 k-points): 58 s on 16 vCPUs (Intel Xeon).", "Together these used 5.5 vCPU-hours and 23 s of an H100."]}}